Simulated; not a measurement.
{"formula": "MgCd7Te8", "space_group": "F-43m", "property": "point defect", "of": {"defect": "interstitial Cd"}, "method": {"name": "HSE06 supercell at one k-point, with the atoms held where r²SCAN+rVV10 left them after a search in PBEsol, and corrected for its size", "program": "VASP 6.6.1, with our DFT code for the band gap and the permittivities, and pydefect 0.10.1 for the correction", "known_error": "This sort of defect wasn't checked systematically, but donors' levels deeper than 0.1 eV were 0.3 eV from measured ones on average, and anion vacancies' 0.5 eV."}, "notes": ["Charges from +2 to 0 were calculated, in a supercell of 64 atoms whose images lie 13.0 Å apart. There, at one mean-value k-point, away from Γ, VASP relaxed six defect structures with PBEsol, and then, with r²SCAN+rVV10, the best at each charge that the defect held. A relaxation stops, often at its first step in the second functional, once it is predicted to gain under 4 meV more in the first or 8 meV in the second, and that gain is counted. One that runs out of steps may have up to 50 meV left. The size correction (after Kumagai and Oba) uses a static permittivity of 9.9.", "Each charge's spin was chosen in PBEsol, at a k-point that splits degenerate levels, so a higher one may be the true one. Only its likeliest places were calculated, so a lower one may have been missed. Only the nearest neighbours are listed, so longer bonds may be left out.", "The remaining notes are on the crystal's structure and ground state.", "The gap in r²SCAN+rVV10 is typically 20 to 30% too narrow, by our tests.", "With spin–orbit coupling a gap in r²SCAN+rVV10 is usually too narrow, so it needn't be nearer the real one than the gap without."], "caution": "Some of these results are doubtful; see the notes after them.", "structure": {"cell": {"a": 13.013}, "sites": [["Mg", "4a", 0, 0, 0], ["Cd", "4b", 0.5, 0.5, 0.5], ["Cd", "24g", 0.0007, 0.25, 0.25], ["Te", "16e", 0.1236, 0.1236, 0.1236], ["Te", "16e", 0.625, 0.625, 0.625]], "relaxed_in": "r²SCAN+rVV10", "starting_structure": "an ordered model of a disordered alloy, made by putting other elements into a structure from the Materials Project or the Crystallography Open Database and relaxing it with the learned potential PET-OMat"}, "values": {"host_band_gap_eV": 1.76, "stable_charges": [2, 1, 0], "further_charges_may_be_stable": true, "transition_levels": [{"charges": "+2/+1", "above_valence_band_eV": 1.47, "below_conduction_band_eV": 0.29}, {"charges": "+1/0", "above_valence_band_eV": null, "below_conduction_band_eV": null}]}, "ground_state": {"method": "r²SCAN+rVV10", "program": "our DFT code", "energy_above_hull_meV_per_atom": 1, "magnetic_order": "none"}, "notes_on_the_results": {"notes": ["VASP then ran HSE06 on four of the defect's structures and on the perfect cell, with the atoms held. Those are the states that were stable in r²SCAN or might become so, and the hybrid hasn't tested any other charge. The valence-band top is the perfect cell's highest level, moved by r²SCAN's step from its k-point to the true top, and the gap of 1.8 eV is HSE06's by our DFT code. These values leave out spin–orbit coupling, which narrows the ground state's gap by 0.26 eV.", "A carrier that is widely spread in r²SCAN isn't shown to be localised in the hybrid. In so small a cell its exchange with itself and the size correction then make its level too deep, so that isn't settled.", "As the Fermi level rises through the gap, the defect's charge goes from +2 to +1, then 0. (+2/+1) lies 1.47 eV above the valence-band top and 0.29 eV below the conduction-band bottom. (+1/0) isn't settled, and came out 1.69 eV above the valence-band top and 0.07 eV below the conduction-band bottom. No negative state was found to be stable in the gap.", "Counting from the valence-band top, the study from r²SCAN+rVV10's energies, in the same gap, has (+2/+1) at 1.36 eV; (+1/0) not settled.", "At a charge of +2, it has 4 Te at 2.86 Å and 6 Cd at 3.35 to 3.41 Å. At a charge of +1, with one unpaired electron and 35% of the atoms' spin on one Cd, it has 4 Te at 2.93 to 2.96 Å and 6 Cd at 3.30 to 3.36 Å. At a charge of 0, it has 4 Te at 3.03 to 3.09 Å and 6 Cd at 3.11 to 3.33 Å.", "No run was made at a negative charge, since the search stops where PBEsol shows no level of the defect's own for more electrons, so such a state isn't ruled out.", "The remaining notes are on the crystal's structure and ground state.", "The ground state's band edges weren't searched for again with spin–orbit coupling, so its gap with that may be too wide."]}, "run_times": {"this_property": ["Our DFT code, r²SCAN single point, 2 runs (16 atoms): 9 s (16 k-points) and 15 s (4×4×4 k-mesh) on 4 vCPUs (AMD EPYC).", "Our DFT code, r²SCAN single point with band energies, 3 runs (16 atoms): from 10 s (16 k-points, bands at 2 k-points) to 31 s (16 k-points, bands at 22 k-points) on 4 vCPUs, summing to 62 s.", "Our DFT code, HSE06 single point (16 atoms, 3×3×3 k-mesh): 90 s on 16 vCPUs (AMD EPYC).", "Our DFT code, r²SCAN DFPT Γ-point phonons, permittivity and Born charges with their ground state (16 atoms, 4×4×4 k-mesh, 4×4×4 k-mesh for the density and further k-points of its own for the field's response): 2.1 min on 16 vCPUs (AMD EPYC).", "pydefect, finite-size charge corrections, 8 runs: 2 to 3 s each on 4 vCPUs (AMD EPYC), summing to 19 s.", "Its runs, timed or not, include those on the perfect crystal, and the semilocal search for the defect's structures."]}}